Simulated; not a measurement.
{"step": "PH* → H* + P*", "face": "RuAl(100)", "about": "Part of a network of reactions for the thermal atomic layer deposition of RuAl on itself. The slab was cut from the crystal at rev-vdW-DF2's lattice (a = 2.993 Å), and is 8.8 Å thick, with its lowest 57% of atoms held and Al outermost. In rev-vdW-DF2 it had the lowest surface energy of 8 endings of 5 low-index faces that aren't polar, each in its smallest cell, at chemical potentials midway between those of the film's equilibria with its two neighbouring solids. In rev-vdW-DF2's tests of this slab with Cl, CO and an adatom, a finer k-mesh than the energies' moved an energy of adsorption by up to 0.02 eV (0.9%), a wider cell (where the site was the same) by 0.02 eV (0.9%), and more held layers by 0.02 eV (1.2%), where the percentages are of those energies' mean size.", "method": "Plane-wave PAW DFT in our DFT code. rev-vdW-DF2 made the structures and vibrations, from starts that learned potentials proposed, and r²SCAN+rVV10, optB88-vdW and RPBE are single points on those structures. optB88-vdW is close kin to rev-vdW-DF2, so their agreement shows little, and RPBE has no dispersion, so it binds large fragments too weakly. A star marks what is adsorbed. Each fragment is alone in its cell on a clean face, where a film that grows is crowded and rough. Energies are electronic, with no zero-point energy unless they say so. The slab is Al48Ru36, with its lowest 48 atoms held, in a cell of 1.07 nm² by 25 Å, with a dipole correction. Its k-mesh is 2×2 shifted for structures and 3×3 for energies, which are extrapolated from a Gaussian smearing of 0.2 eV. Each energy had a search for lower electronic states. rev-vdW-DF2's also tested for a magnet, and the other methods have spin only where it found one. Wavenumbers are with the slab held still, so by the reduced mass the stretch of a bond to one of its atoms is too low, by up to about half where that atom is much the lighter. Reactants and products are each at their lowest found, and apart, from runs that aren't among those timed here. Atoms count as bonded within 1.22 times the sum of their covalent radii plus 0.1 Å, and hollows of different stacking aren't told apart.", "search": "The learned potential PET-MAD began 18 scans and 40 guesses with the bonds half made, and refined the lowest, which it also tried at 24 other places. Another learned potential climbed from 32 copies of the lowest tops. DFT tried 1 of the lowest paths, and a lower one may exist. Moves between sites and conformers are taken to be faster than the step. One calculator jumped between all these structures, which is the likely cause of any warning on its trajectory's energy.", "known_errors": ["Against 15 barriers of small molecules on Ru, Rh, Ir and NiAl, derived from measurements (three are those of functionals that match molecular beams, one of them RPBE), the mean absolute error was 0.41 eV (46% of the mean size) in rev-vdW-DF2, 0.50 (55%) in r²SCAN+rVV10, 0.35 (39%) in optB88-vdW and 0.16 (18%) in RPBE. On average rev-vdW-DF2 put the 7 from the gas 0.56 eV (77%) too low, the 5 splittings on the surface 0.29 eV (31%) too low and the 3 recombinations 0.28 eV (22%) too high. In rev-vdW-DF2, 29 differences between them of over 0.2 eV (0.87 on average) were 58% off, and 86% had the right sign. So rev-vdW-DF2 missed our pass mark (0.2 eV and 25%, with differences under 50% off and 85% right in sign). RPBE met it. Trends between faces are barely tested. No measured case had a halogen, a precursor or a large ligand, or was on Mo or a silicide.", "A random 162 steps were searched again on PET-MAD alone, about three times as hard and from another seed. In rev-vdW-DF2 its top was over 0.1 eV lower (about 14% of a typical barrier) in 24, and that much higher in 11. Only 10 of the lower ones were converged saddles that lead to the products, and those were at most 0.5 eV lower.", "As a test of the program alone, VASP made r²SCAN+rVV10 single points on the same structures for 1099 steps of smaller fragments without spin. Its barriers differed from our DFT code's by a mean 0.004 eV (0.6% of their mean size), and by at most 0.03."], "outcome": "The top is a saddle that was converged on DFT's forces, with a negative curvature along its mode. DFT relaxations from its two sides gave the structures before and after it. Those could stop at 0.05 eV/Å, so either may be a shelf and no true minimum.", "top_above_the_reactants_eV": {"rev-vdW-DF2": 0.12, "r²SCAN+rVV10": 0.23, "optB88-vdW": 0.1, "RPBE": 0.11, "range": "0.13 eV, 93% of their mean size (0.13 eV without RPBE)"}, "reaction_energy_eV": {"rev-vdW-DF2": -0.69, "r²SCAN+rVV10": -0.57, "optB88-vdW": -0.78, "RPBE": -0.81, "range": "0.24 eV, 34% of their mean size (0.21 eV without RPBE)", "signs": "agree"}, "rates": {"about": "By transition-state theory, at kT/h over the highest in free energy of the top and the two sides, with no tunnelling, diffusion or count of equivalent paths. Where two fragments meet, a constant is per site, and is to be multiplied by both coverages. The adsorbate's atoms vibrate harmonically on a rigid slab, with imaginary modes and those under 50 cm⁻¹ raised to that, which understates the entropy of what is loosely bound.", "°C": [200, 300, 400], "forward": {"rev-vdW-DF2_zero_point_change_to_the_top_eV": -0.06, "rev-vdW-DF2_prefactor_over_the_top_at_300_°C_per_s": "6.3e+12", "log10_rate_constant_per_s": {"rev-vdW-DF2": [12.1, 12.3, 12.4], "r²SCAN+rVV10": [10.9, 11.3, 11.5], "optB88-vdW": [12.3, 12.5, 12.5], "RPBE": [12.2, 12.4, 12.5], "range": [1.4, 1.2, 1.0], "range_without_RPBE": [1.4, 1.2, 1.0]}}, "backward": {"rev-vdW-DF2_zero_point_change_to_the_top_eV": -0.05, "rev-vdW-DF2_prefactor_over_the_top_at_300_°C_per_s": "7.0e+12", "log10_rate_constant_per_s": {"rev-vdW-DF2": [4.7, 6.1, 7.2], "r²SCAN+rVV10": [4.8, 6.2, 7.2], "optB88-vdW": [4.0, 5.5, 6.7], "RPBE": [3.6, 5.2, 6.4], "range": [1.2, 1.0, 0.8], "range_without_RPBE": [0.8, 0.7, 0.5]}}}, "in_rev-vdW-DF2": {"apart": {"PH*": "P to 4 Al and 1 Ru; H to 1 Al", "H*": "H to 1 Al", "P*": "P to 4 Al and 1 Ru"}, "along_the_path": {"before": {"eV_against_the_top_on_the_structures_mesh": -0.14, "parting_P1–H2_Å": 1.52, "bonded": "P to 4 Al and 1 Ru; H to 1 Al"}, "top": {"eV_against_the_top_on_the_structures_mesh": 0.0, "parting_P1–H2_Å": 1.89, "bonded": "P to 4 Al and 1 Ru; H to 1 Al"}, "after": {"eV_against_the_top_on_the_structures_mesh": -0.28, "parting_P1–H2_Å": 2.85, "bonded": "P to 4 Al and 1 Ru; H to 1 Al"}}, "at_the_top": {"bonds_to_the_slab_Å": {"P1–Al(s)": [2.47, 2.48, 2.5, 2.63], "P1–Ru(s)": [2.65], "H2–Al(s)": [1.71]}, "bader_charge_e": -1.81, "bader_charges_e": {"P1": -1.26, "H2": -0.55}, "work_function_eV": {"clean": 3.36, "with_it": 3.92}, "d_band_centre_of_the_bonded_atoms_when_clean_eV": -1.24, "largest_move_of_a_slab_atom_Å": 0.15, "wavenumbers_cm-1": "530i 177 238 263 546 1370", "structure_Å": "P1 0.00 0.00 1.41; H2 -1.82 -0.36 1.78; Ru(s) -0.11 -0.02 -1.23; Al(s) 0.30 -2.08 0.11; Al(s) -0.52 2.04 0.10; Al(s) 2.06 0.42 0.06; Al(s) -2.25 -0.44 0.12"}}, "run_times": ["a search for a fragment's poses with the learned potential PET-MAD (86 atoms): 72 s on 16 vCPUs (AMD EPYC).", "a search for a step's saddles with the learned potential PET-MAD (86 atoms): 320 s on 16 vCPUs (AMD EPYC).", "rev-vdW-DF2 search for a saddle and its ends in our DFT code, with the learned potential PET-MAD choosing the steps (86 atoms): 1,580 s on 16 vCPUs (Intel Xeon).", "rev-vdW-DF2 relaxation of a slab in our DFT code (84 atoms): 28 s on 16 vCPUs (AMD EPYC).", "rev-vdW-DF2 single point on a slab in our DFT code, with a search for lower electronic states, 3 runs (84 to 86 atoms): 19 to 279 s each on 16 vCPUs (AMD EPYC).", "r²SCAN+rVV10 single point on a slab in our DFT code, with a search for lower electronic states, 2 runs (84 to 86 atoms): 89 to 351 s each on 16 vCPUs (AMD EPYC, Intel Xeon).", "optB88-vdW single point on a slab in our DFT code, with a search for lower electronic states, 2 runs (84 to 86 atoms): 35 to 42 s each on 16 vCPUs (AMD EPYC).", "RPBE single point on a slab in our DFT code, with a search for lower electronic states, 2 runs (84 to 86 atoms): 21 to 34 s each on 16 vCPUs (AMD EPYC).", "searches for saddles and their ends with a learned potential, and not DFT (86 atoms): 18 s on one shared H100.", "rev-vdW-DF2 force constants of an adsorbate by finite differences in our DFT code (86 atoms): 123 s on 16 vCPUs (AMD EPYC)."]}